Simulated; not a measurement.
{"property": "capture of carriers at a defect's level", "host": "α-quartz SiO₂", "formula": "SiO2", "space_group": "P3_221", "defect": "As on a site of Si next to N on a site of O", "symbol": "As_Si–N_O", "level": "(+1/0)", "series": ["Capture at the levels of As_Si–N_O in α-quartz SiO₂", "Capture at the (+1/0) level of As_Si in α-quartz SiO₂, alone and with a neighbouring defect", "Capture at the (+1/0) level of N_O in α-quartz SiO₂, alone and with a neighbouring defect"], "method": "Every value is calculated by DFT, and not measured, in our plane-wave PAW DFT code. Each is under its method's name: the screened hybrid HSE06; DD-r²SCAN, which is r²SCAN with a share of 1/ε∞ = 0.417 of unscreened exact exchange; the middle-range hybrid HISS; or plain r²SCAN, whose gap is too narrow. The cell has 144 sites, on r²SCAN's lattice, with one mean-value k-point and smooth cutoffs centred on 510 eV (HSE06 and HISS) and 540 eV (DD-r²SCAN and r²SCAN). Each charge's start came from a search of many sites, shapes and spins in r²SCAN and HSE06, on an earlier build. HSE06 relaxed those starts. To find two states that a downhill path joins, one charge's structure is then given the other charge and relaxed. Each method relaxed both states at those spins, and followed each along the line through the minima, with closed shells kept unpolarised. Lower electronic states were searched for at both minima's structures, and not at the other points. The points take a looser SCF tolerance than the default, which moved a test's energy by under 0.2 meV. Where the carrier leaves its orbital on the defect, the difference of the two curves is extended as a straight line. Levels have Kumagai and Oba's correction (Phys. Rev. B 89, 195205), and count from that method's own band edges. The ions beyond the cell are added, as a second vibration that a point charge displaces, to the relaxation energies, Huang–Rhys factors, light, barriers and cross-sections. Cross-sections follow Alkauskas, Yan and Van de Walle (Phys. Rev. B 90, 075202), on each method's anharmonic curves. All take HSE06's electron–phonon coupling with the bands within 26 meV of the edge, uncorrected for the cell's charge, and a point charge's Sommerfeld factor at HSE06's harmonic mean mass. That analysis is by our own code. There is no spin–orbit coupling, dispersion term, vibrational entropy or narrowing of the gap by vibrations.", "lab_check": {"result": "This kind missed most of the marks that were set before it was compared with measurements. Only its levels passed. The figures are HSE06's, mostly for Si, Ge and GaN, and no gate oxide or silicon nitride was checked.", "levels": "Passed in HSE06 and DD-r²SCAN, and missed in the other two. 55 of 57 were found, and missed by 0.13 eV on average (10% of the gap), and by up to 0.67. DD-r²SCAN's missed by 0.13, HISS's by 0.18 and r²SCAN's by 0.28. Differences within a host missed by 0.14 eV, which is 90% of their mean size, though those over 0.2 eV had the right sign in 93% of pairs. The only three in oxides (Ga₂O₃ and ZnO) were all about 0.4 eV too shallow (34 to 71% of their depth). HSE06's gaps of GaN and AlN are 8% too narrow, and the other hybrids' 5 to 16% too wide. Oxides' gaps may be further off.", "relaxation_energies": "Missed. 20 were too large by 0.17 eV on average (53% of the measured mean), as an offset and not a factor, and the other hybrids' were larger still. In GaN about 0.07 eV of that comes from how the measured ones are defined. Changes within a host were good to 28%, and those over 0.1 eV had the right sign in 96% of pairs. Ten phonon energies were 37% too low, largely as they leave out the ions beyond the cell.", "light": "Missed. All 16 energies were too low, by 0.45 eV on average (17%; DD-r²SCAN's missed by 12% and HISS's by 11%) and by up to 1.3 in ZnO, though changes over 0.2 eV within a host all had the right sign. Ten widths in GaN were within 11% on average, but their order was unreliable.", "cross_sections": "Missed badly. 30 of 44 got a value. The 16 that release under three times their relaxation energy were off by a median factor of 10, and by up to 10⁵. The other 14 were off by a median factor of about 6,000, and by up to 10¹⁰ or more, nearly all too low, as were all 7 at attractive centres.", "barriers": "Missed. The cross-sections' own had a value for only 11, which missed by 0.02 eV on average, or as much as their size. Of the 16 classical barriers on the curves, 8 were under 0.1 eV, and the rest were 0.12 to 2.3 eV. So a high barrier or a small cross-section here doesn't show that the real capture is slow."}, "known_error": "A random sample, of 69 levels of 25 defects, was repeated in HSE06 in a cell about twice as large, at one k-point. In gaps over 2 eV the levels moved by 0.3% of the gap on average, the relaxation energies by 1.5% of their mean and the barriers by 5% of theirs. In narrower gaps those were 1.3%, 7% and 27%, the last mostly in a few cases. Cross-sections typically moved under twofold, but at worst by over 10⁵ (in Ge). By the later, fuller set of those repeats, about one in nine distances between the minima, and one in seven Huang–Rhys factors, moved by 10% or more. Searching 26 crossings in all coordinates changed their barriers by about 20% of their mean, and lowered 5 by over 0.1 eV. In a small cell, VASP's HSE06 repeated 172 sums of the two relaxation energies to 0.3% of their mean in the wider gaps, and to 0.5% in the narrower. In one more it ended in another electronic state, and was 55% higher. A barrier that rests on an extended curve is rough. Searching 61 defects again, with three times the random moves, found a lower state at 7 of their 183 stable charges (4%).", "definitions": "Q is the mass-weighted distance along the straight line from the higher charge's minimum (x = 0) to the lower's (x = 1). A charge's relaxation energy is its energy at the other's structure above its own minimum. Its phonon energy is from the cell's curvature along Q about that minimum, and its Huang–Rhys factor counts the phonons in its relaxation. A barrier on the curves is the least classical energy at which the two states meet, with the carrier at its band's edge. Tunnelling or a crossing off the line can make a real activation energy far lower, and a repulsive centre's field adds to it. Marcus's is (released − λ)²/4λ, for the mean relaxation energy λ, where the two are within twofold. A capture is inverted if it releases more than the final charge's relaxation energy. Light's energies are vertical ones, between the level and that band's edge. They're given where they lie in the gap and both charges keep the carrier on the defect, and don't show that it glows. A width is at half height, for a Gaussian. It takes one vibration along the line for all those in the cell, and so is narrower than they would give wherever soft and stiff ones both take part. A cross-section is for direct capture by many phonons alone, into one final structure, and is the coefficient over √(3kT/m), with the density-of-states mass. It leaves out capture through excited or hydrogen-like states, other vibrations, Auger capture and light, so a real one can be far larger. The carrier is taken to be in its band, though many oxides trap holes by themselves. A host's atom between the sites, with an empty site beside it, has sometimes just swung aside by about 1 Å, with its bonds whole. A small v is a vacancy.", "notes_with_values_in_HSE06_unless_they_name_another_method": ["Some of these results are doubtful; see the notes after them."], "band_gap_eV": {"HSE06": 7.82, "DD-r²SCAN": 10.58, "HISS": 8.97, "r²SCAN": 6.61}, "level_above_valence_band_eV": {"HSE06": 1.6, "DD-r²SCAN": 3.38, "HISS": 2.3, "r²SCAN": 0.79}, "distance_between_the_minima_u½Å": {"HSE06": 1.86, "DD-r²SCAN": 1.88, "HISS": 1.87, "r²SCAN": 1.85}, "longest_move_of_an_atom_Å": {"HSE06": 0.14, "DD-r²SCAN": 0.14, "HISS": 0.14, "r²SCAN": 0.14}, "part_of_each_relaxation_energy_from_ions_beyond_the_cell_eV": 0.33, "states": [{"charge": 1, "net_spin_μB": 1, "structure_in_HSE06": "One As lies on a 4-fold site of Si, with 3 O at 1.67 to 1.68 Å and 1 N at 1.76 Å. One N lies on a 2-fold site of O, with 1 As at 1.76 Å and 1 Si at 1.76 Å. Those two atoms are 1.76 Å apart.", "relaxation_is_a_rough_one_from_an_extended_curve_in": "r²SCAN", "relaxation_energy_eV": {"HSE06": 1.27, "DD-r²SCAN": 1.41, "HISS": 1.39, "r²SCAN": 1.11}, "phonon_energy_meV": {"HSE06": 46, "DD-r²SCAN": 48, "HISS": 48, "r²SCAN": 44}, "Huang_Rhys_factor": {"HSE06": 23.0, "DD-r²SCAN": 25.0, "HISS": 25.0, "r²SCAN": 20.0}}, {"charge": 0, "net_spin_μB": 0, "structure_in_HSE06": "One As lies on a 4-fold site of Si, with 1 N at 1.65 Å and 3 O at 1.71 Å. One N lies on a 2-fold site of O, with 1 As at 1.65 Å and 1 Si at 1.66 Å. Those two atoms are 1.65 Å apart.", "relaxation_energy_eV": {"HSE06": 1.38, "DD-r²SCAN": 1.47, "HISS": 1.46, "r²SCAN": 1.3}, "phonon_energy_meV": {"HSE06": 53, "DD-r²SCAN": 55, "HISS": 54, "r²SCAN": 51}, "Huang_Rhys_factor": {"HSE06": 23.0, "DD-r²SCAN": 24.0, "HISS": 23.0, "r²SCAN": 22.0}}], "electron_capture": {"reaction": "As_Si–N_O(+1) + e⁻ → As_Si–N_O(0)", "centre": "attractive", "energy_released_eV": {"HSE06": 6.23, "DD-r²SCAN": 7.2, "HISS": 6.68, "r²SCAN": 5.81}, "barrier_on_the_curves_eV": {"HSE06": "over 2.5", "DD-r²SCAN": "over 2.5", "HISS": "over 2.5", "r²SCAN": "over 2.5"}, "Marcus's_barrier_eV": {"HSE06": "over 2.5", "DD-r²SCAN": "over 2.5", "HISS": "over 2.5", "r²SCAN": "over 2.5"}, "emitted_light_eV": {"HSE06": 4.85, "DD-r²SCAN": 5.73, "HISS": 5.22, "r²SCAN": 4.51}, "its_width_at_0_K_eV": {"HSE06": 0.72, "DD-r²SCAN": 0.74, "HISS": 0.74, "r²SCAN": 0.7}, "absorbed_light_that_frees_the_carrier_eV": {"HSE06": 7.5, "DD-r²SCAN": 8.61, "HISS": 8.06}, "doubts_on_the_cross_section": "In HSE06 the capture releases over three times its relaxation energy, where one vibration gives far too little, and other routes usually take over. An attractive centre often captures much faster through its hydrogen-like states.", "direct_multiphonon_cross_section_at_300_K_cm²": {"HSE06": "under 1e-24", "DD-r²SCAN": "under 1e-24", "HISS": "under 1e-24", "r²SCAN": "under 1e-24"}, "in_HSE06": {"coupling_eV_per_u½Å": 0.0076, "coupling_taken_at": "As_Si–N_O(0)", "Sommerfeld_factor_at_300_K": 25.0}}, "hole_capture": {"reaction": "As_Si–N_O(0) + h⁺ → As_Si–N_O(+1)", "centre": "neutral", "energy_released_eV": {"HSE06": 1.6, "DD-r²SCAN": 3.38, "HISS": 2.3, "r²SCAN": 0.79}, "barrier_rests_on_an_extended_curve_in": "r²SCAN", "barrier_on_the_curves_eV": {"HSE06": 0.02, "r²SCAN": 0.03}, "Marcus's_barrier_eV": {"HSE06": 0.01, "DD-r²SCAN": 0.66, "HISS": 0.14, "r²SCAN": 0.04}, "emitted_light_eV": {"HSE06": 0.32, "DD-r²SCAN": 1.97, "HISS": 0.91}, "its_width_at_0_K_eV": {"DD-r²SCAN": 0.73, "HISS": 0.72}, "absorbed_light_that_frees_the_carrier_eV": {"HSE06": 2.97, "DD-r²SCAN": 4.85, "HISS": 3.75, "r²SCAN": 2.1}, "direct_multiphonon_cross_section_at_300_K_cm²": {"HSE06": 7.7e-16, "DD-r²SCAN": 4.5e-21, "HISS": 5.3e-17, "r²SCAN": 6.1e-16}, "its_range_among_the_hybrids_in_decades": 5.2, "in_HSE06": {"coupling_eV_per_u½Å": 0.0094, "coupling_taken_at": "As_Si–N_O(+1)", "Sommerfeld_factor_at_300_K": 1.0, "coefficient_at_300_K_cm³_per_s": 4.4e-09, "cross_section_cm²": {"150 K": 1e-15, "450 K": 6.5e-16}, "its_activation_energy_near_300_K_eV": -0.01}}, "agreement_between_methods": {"the_level_lies": {"in the gap's lower half": "HSE06, DD-r²SCAN, HISS and r²SCAN"}, "the_lower_barrier_on_the_curves_is": {"the hole's": "HSE06, DD-r²SCAN, HISS and r²SCAN"}, "the_electron's_capture_is": {"inverted": "HSE06, DD-r²SCAN, HISS and r²SCAN"}, "the_hole's_capture_is": {"inverted": "HSE06, DD-r²SCAN and HISS", "not inverted": "r²SCAN"}, "range_of_λ_among_the_hybrids_as_percent_of_its_mean": 8}, "atoms_in_HSE06": {"orbital_that_takes_the_carrier": "By Löwdin's projections at x = 0.5 and one k-point, which can make like atoms differ, it has 77% on N1 (mostly p), and 0% on the half of the atoms that is furthest from the defect.", "bonds_and_near_distances_that_change_most_Å_from_+1_to_0": ["As1–N1 1.756 → 1.648", "Si1–N1 1.764 → 1.663", "O1–As1 1.671 → 1.708", "O3–As1 1.675 → 1.712", "Si2–O3 1.667 → 1.631", "O2–As1 1.672 → 1.708"], "columns": "atom | place at x = 0, in Å from the defect's middle | move to x = 1, in Å | moments at x = 0 and 1, in μB | Bader charges likewise", "nearest_atoms": ["As1 | 0.06 0.59 0.64 | -0.01 -0.06 -0.07 | 0.06 0.00 | 2.91 2.86", "N1 | -0.06 -0.59 -0.64 | 0.04 0.07 -0.05 | 0.77 0.00 | -1.23 -1.81", "O1 | -0.45 2.06 0.03 | -0.10 0.01 0.10 | 0.02 0.00 | -1.40 -1.45", "O2 | 1.57 0.91 1.29 | -0.04 0.03 0.02 | 0.00 0.00 | -1.41 -1.45", "O3 | -0.92 0.04 1.89 | 0.03 0.06 0.05 | 0.02 0.00 | -1.41 -1.46", "Si1 | 1.11 -1.79 -1.20 | -0.06 0.10 0.02 | 0.04 0.00 | 3.32 3.31", "O4 | 1.99 -1.03 -2.30 | 0.06 -0.09 -0.05 | 0.04 0.00 | -1.65 -1.68", "Si2 | -2.45 0.32 2.48 | 0.04 0.02 0.00 | 0.00 0.00 | 3.35 3.35"]}, "curves_in_HSE06": {"columns": "x | Q in u½Å | the cell's energy in eV above its own minimum, of As_Si–N_O(+1) | of As_Si–N_O(0). Brackets mark a point that the curve leaves out, as one charge's electrons are changing their state there or before it, and a dash one that wasn't obtained.", "points": ["-1.81 | -3.38 | 2.588 | 6.926", "-1.31 | -2.43 | 1.387 | 4.889", "-0.84 | -1.56 | 0.588 | 3.248", "-0.39 | -0.73 | 0.133 | 1.949", "0.00 | 0.00 | 0.000 | 1.047", "0.25 | 0.47 | 0.056 | 0.603", "0.50 | 0.93 | 0.229 | 0.275", "0.75 | 1.40 | 0.523 | 0.070", "1.00 | 1.86 | 0.939 | 0.000", "1.35 | 2.52 | 1.704 | 0.150", "1.71 | 3.18 | (2.461) | 0.611", "2.06 | 3.83 | – | 1.410", "2.42 | 4.50 | – | 2.610"]}, "host_crystal": {"primitive_cell_Å": ["4.9192 0.0000 0.0000", "-2.4596 4.2602 0.0000", "0.0000 0.0000 5.4160"], "supercell_matrix": [[-2, 1, 0], [-2, -3, 0], [2, 1, 2]], "nearest_image_Å": 13, "means_over_directions_in_r²SCAN": {"optical_permittivity": 2.4, "static_permittivity": 4.5, "mean_longitudinal_optical_phonon_meV": 124}, "masses_of_one_band_and_valley_in_HSE06": {"electron": {"density_of_states": 0.49, "harmonic_mean": 0.49}, "hole": {"density_of_states": 4.2, "harmonic_mean": 3.0}}}, "notes_on_the_results": {"notes_with_values_in_HSE06_unless_they_name_another_method": ["A level that involves a strongly relaxed state can depend on the cell. "]}, "run_times": ["HSE06 relaxation and search for lower electronic states in our DFT code, 3 runs (144 atoms): 17 to 31 s each on one H100.", "HSE06 in our DFT code: both charges' relaxations, the points of both curves, and the searches for lower electronic states (144 atoms): 150 s on one H100.", "HSE06 relaxation of the perfect supercell, and band edges in the primitive cell, in our DFT code (144 atoms): 15 s on one H200.", "HSE06 electron–phonon couplings with the band edges in our DFT code (144 atoms): 119 s on one H100.", "DD-r²SCAN in our DFT code: both charges' relaxations, the points of both curves, and the searches for lower electronic states (144 atoms): 203 s on one H100.", "DD-r²SCAN relaxation of the perfect supercell, and band edges in the primitive cell, in our DFT code (144 atoms): 14 s on one H200.", "HISS in our DFT code: both charges' relaxations, the points of both curves, and the searches for lower electronic states (144 atoms): 203 s on one H100.", "HISS relaxation of the perfect supercell, and band edges in the primitive cell, in our DFT code (144 atoms): 24 s on one H200.", "r²SCAN in our DFT code: both charges' relaxations, the points of both curves, and the searches for lower electronic states (144 atoms): 537 s on 32 vCPUs (AMD EPYC 9755).", "r²SCAN relaxation of the perfect supercell, and band edges in the primitive cell, in our DFT code (144 atoms): 10 s on 32 vCPUs (AMD EPYC)."]}